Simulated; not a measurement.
{"formula": "PaCoPN", "space_group": "P4/nmm", "property": "relaxed structure and formation energy", "method": {"name": "r²SCAN", "program": "dft", "known_error": "On compounds of Pa to Cm in our tests, with or without rVV10, it missed over 50 measured formation enthalpies by 0.07 to 0.08 eV per atom and 147 volumes by 2.2% on average. Its competing phases and elements may have used any of our builds. Put on one zero, their energies agreed within 0.13 meV per atom in nine of ten, but about one magnetic run in fifty ended in another state."}, "notes": ["A learned potential took the relaxation's first steps, and DFT finished it. No distortion of lower symmetry was looked for, except any that an order of spins or orbitals brings, so the crystal may be unstable against one.", "The values with spin–orbit coupling rest on a further run, with no atom moved and the spins started along c. All the others leave it out. With Pa to Cm we haven't tested the coupling's effect on the formation energy against measurement, and it can differ much between functionals and between programs.", "The hull is built from a list of measured and predicted phases of these elements, in the same method. Most of those were relaxed by a learned potential and then loosely by DFT, which in a few left the potential's cell as it was.", "In our tests the cohesive energies of 22 transition metals missed by 0.4 eV per atom on average, and a compound carries its elements' errors in proportion.", "In our tests the cohesive energies of Th to Cm missed by up to 1 eV per atom.", "The states at the Fermi level are averaged over about 0.1 eV.", "Our list of phases has no other structure of this formula, so none was compared.", "Few compounds of Pa have been made, so a missing competing phase is likelier than usual.", "Protactinium has no stable isotope, so this crystal is radioactive.", "DFT can miss strong correlation in the 5f bands of protactinium, so the real states at the Fermi level may be quite different.", "r²SCAN can give a metal moments that are too large, or that the real one lacks, and can choose the wrong order."], "caution": "Some of these results are doubtful; see the notes after them.", "values": {"formation_energy_eV_per_atom": -1.424, "energy_above_hull_meV_per_atom": 0, "cohesive_energy_eV_per_atom": 6.24, "band_gap_eV": 0.0, "states_at_fermi_level_per_eV_per_atom": 0.68, "unenhanced_sommerfeld_coefficient_mJ_per_K2_per_mol_of_atoms": 1.61, "density_g_per_cm3": 9.77, "volume_Å3_per_atom": 14.23, "magnetic_order": "ferromagnetic", "kind_of_order_is_decided_in_this_method": false, "net_moment_μB_per_formula_unit": 0.64, "formation_energy_with_spin_orbit_eV_per_atom": -1.44, "band_gap_with_spin_orbit_eV": 0.0, "states_at_fermi_level_with_spin_orbit_per_eV_per_atom": 0.68, "dimensions_of_bonding": 3, "is_polar": false, "nearest_neighbours_Å": {"Co–P": 2.21, "Pa–N": 2.27}, "neighbours": {"Pa": "4 N at 2.27 Å, 4 P at 3.12 Å, 4 Co at 3.27 Å and 8 Pa (4 at 3.64 and 4 at 3.84 Å) [1 more P at 3.75 Å]", "Co": "4 P at 2.21 Å, 4 Co at 2.71 Å and 4 Pa at 3.27 Å [CoP₄ tetrahedron, angles 104 to 120°]", "P": "4 Co at 2.21 Å and 4 Pa at 3.12 Å", "N": "4 Pa at 2.27 Å"}, "lowest_mixture_of_other_formulas": [{"formula": "Pa2PN2", "space_group": "P-3m1", "share_of_atoms": 0.625, "formation_energy_eV_per_atom": -1.894, "structure_is_by_analogy": true}, {"formula": "Co2P", "space_group": "Fm-3m", "share_of_atoms": 0.375, "formation_energy_eV_per_atom": -0.455, "structure_is_by_analogy": true}], "energy_above_that_mixture_meV_per_atom": -70}, "structure": {"origin_choice": 2, "cell": {"a": 3.836, "c": 7.736}, "sites": [["Pa", "2c", 0.25, 0.25, 0.3426], ["Co", "2a", 0.75, 0.25, 0], ["P", "2c", 0.25, 0.25, 0.8572], ["N", "2b", 0.75, 0.25, 0.5]], "relaxed_in": "r²SCAN", "before_relaxation": {"source": "a calculated one from the Alexandria database", "space_group": "P4/nmm", "origin_choice": 2, "cell": {"a": 3.826, "c": 7.819}, "sites": [["Pa", "2c", 0.25, 0.25, 0.3425], ["Co", "2a", 0.75, 0.25, 0], ["P", "2c", 0.25, 0.25, 0.8526], ["N", "2b", 0.75, 0.25, 0.5]]}}, "notes_on_the_results": {"notes": ["Another state ties with parallel spins, which are shown by convention.", "Through its 4 P and 4 N, Pa shares faces with 4 Pa, edges with 4 Pa and 4 Co, and corners with 4 Pa and 8 Co. Through its 4 P, Co shares edges with 4 Pa and 4 Co, and corners with 8 Pa and 4 Co (Co–P–Co 120°).", "The formation energy is relative to tetragonal Pa, ferromagnetic fcc Co (lower in r²SCAN than its usual form), black P (measured enthalpies usually start from red P or else from white P, which lies higher) and N₂ molecules.", "The Co₂P in the mixture lies 50 meV per atom below a measured form, which is in space group Pnma (COD 9009202).", "The relaxed crystal is itself among the listed phases, one from Alexandria.", "The magnetic order is undecided, since the lowest states are too close to rank with confidence."]}, "run_times": {"relaxation_and_ground_state": ["The learned potential PET-OMat, first guess at the structure, which DFT may not use (8 atoms): 10 s on 4 vCPUs (Intel Xeon).", "r²SCAN single point, 9 runs: from 12 s (8 atoms, 72 k-points, spin-polarised) to 42 s (16 atoms, 200 k-points, spin-polarised, light settings) on 4 vCPUs (Intel Xeon), summing to 3.2 min.", "r²SCAN single point, 9 runs (spin-polarised): from 9 s (16 atoms, 192 k-points, light settings) to 71 s (32 atoms, 96 k-points, light settings) on 16 vCPUs, summing to 4.7 min.", "r²SCAN relaxation, 3 runs (spin-polarised): from 8 s (8 atoms, 384 k-points, 6 steps) to 63 s (16 atoms, 400 k-points, 5 steps) on 16 vCPUs, summing to 2.0 min.", "r²SCAN single point, 2 runs (spin-polarised, light settings): 83 s (16 atoms, 200 k-points) and 97 s (8 atoms, 384 k-points) on 4 vCPUs (Intel Xeon).", "r²SCAN single point with band energies (8 atoms, 800 k-points, bands at 175 k-points, spin-polarised): 15 s on 16 vCPUs (Intel Xeon).", "r²SCAN single point with density of states (8 atoms, 216 k-points, 1,728-point k-mesh for the density of states, spin-polarised): 10 s on 16 vCPUs (Intel Xeon).", "r²SCAN+SOC single point with density of states (8 atoms, 216 k-points, 1,728-point k-mesh for the density of states): 38 s on 16 vCPUs (Intel Xeon).", "Together these used 2.5 vCPU-hours."]}}